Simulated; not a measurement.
{"pair": "Rh–Sb", "atomic_numbers": [45, 51], "series": ["Short-range repulsion between Rh and another atom", "Short-range repulsion between Sb and another atom"], "about": "The energy of two neutral atoms as they're pushed together, over that of the separate atoms in the same method. It sets how an ion scatters and slows in plasma etching, sputtering and implantation. Each value is that of the lowest electronic state found with the nuclei at rest. A real collision can be too fast to stay in that state, and can eject electrons, and in a solid the neighbours change the last few eV.", "method": "All-electron calculations in PySCF, spin-unrestricted, with scalar relativity (spin-free X2C), Gaussian nuclei, density fitting and no spin–orbit coupling. The basis is Dyall's uncontracted all-electron triple-zeta one, to which we added even-tempered diffuse functions, and d and f functions in its gaps. It has no counterpoise correction. Of the functionals, r²SCAN is the main one, and only ωB97M-V has a term for dispersion.", "search": "At each distance r²SCAN searched the spins and the numbers of filled σ, π, δ and φ orbitals, in the like double-zeta basis, with real orbitals and the symmetry C2v. It moved one electron at a time, tried the neighbouring distances' configurations and orbitals, and tried opposite spins on the two atoms. The other methods ranked up to twelve of its configurations within 2 eV of its lowest, in that basis. Its own lowest few and each of theirs were then run in the triple-zeta basis, where each method gives its lowest. They all start from r²SCAN's orbitals, so they can miss a state that it puts higher or lacks, as where Hartree–Fock would part the two spins further, or slide into another of the same symmetry. No solution's stability was tested, so one may be a saddle point, and too high. For each free atom, up to eight within 2 eV were run in every method. A d-block atom was also run from every high-spin filling of its s and d orbitals, and of their hybrids. Under about 100 eV, Hartree–Fock then made a like search of its own for the pair, and gives the lower of its two results. MP2 and CCSD(T) weren't run on that search's states.", "correlated_methods": "CCSD(T) is unrestricted MP2 in the triple-zeta basis, plus the difference between CCSD(T) and MP2 in the double-zeta one, without its highest empty orbitals. For the pair it's the lowest over the configurations that are lowest in r²SCAN, ωB97M-V or MP2. A run with an amplitude over 0.6 has broken down, and isn't counted, for the pair or for an atom. CCSD(T) also needs the same Hartree–Fock determinant in both bases. So under 100 eV it isn't given where a jump in the difference between their MP2 correlation energies suggests otherwise, as at about 0.2% of points. MP2 and CCSD(T) correlate the outer 30 of the 96 electrons, and are given only at distances where a gap still lies between those and the rest. In MP2 tests of four heavy pairs that freeze shallow shells, that raised the repulsion by up to 4% at 20 to 110 eV, and by up to 16% at a few eV.", "formulas": "ZBL, Kr–C and Molière aren't calculations of this pair. They're the general screened Coulomb formulas that simulators of sputtering and implantation use, with the last two on Firsov's screening length, as in SDTrimSP's manual (Mutzke et al., report IPP 2019-02).", "numerical_checks": "A sample of 89 pairs was searched again, about twice as widely. Atoms with open d shells are the hardest to search, and there is one such atom in 39 of those pairs, and two in 14. Of the sample's 1845 distances, the second search was over 0.05 eV lower at 5 (at worst by 0.08 eV, for Mg–La at 2.2 Å, or 4% of its energy of 2.11 eV), and the first at 4 (at worst by 0.12 eV, for Br–Zr at 2 Å, or 7.1% of its energy of -1.67 eV). At 24 test geometries of 12 pairs, a much finer grid, exact integrals on the same density, and dropping fewer nearly dependent functions each moved r²SCAN's repulsion by at most 0.004 eV, and at most 0.7%.", "lab_check": "This sort of pair hasn't been checked against measurements, which we have only for pairs of noble gases. Pairs of noble gases missed our check against 26 curves of 14 pairs, which were fitted to the scattering of fast beams between 1954 and 1974, and mostly come from one review (Leonas, Sov. Phys. Usp. 15, 266 (1973)). At the middles of those curves, from 0.4 to 78 eV, r²SCAN's closest approach is off by a mean 5.4% (the mark was 5%, the signed mean is +3.7% and the worst 13%), CCSD(T)'s by 5.4% and the ZBL formula's by 9.7%. In its changes between pairs, of a mean 0.61 Å, r²SCAN is off by 21% (the mark was a third), with the right sign in 219 of the 222 over 0.1 Å.", "doubts": ["Some of these results are doubtful; see the notes after them."], "free_atoms_in_r²SCAN": {"Rh": {"spin": 3, "highest_filled_level_eV": -4.94, "spin_in_other_methods": {"LDA": 1}}, "Sb": {"spin": 3, "highest_filled_level_eV": -5.83}}, "energies_eV": [{"distance_Å": 0.35, "r²SCAN": 8786.4, "LDA": 8760.2, "PBE0": 8780.5, "ωB97M-V": 8785.9, "Hartree–Fock": 8802.9, "ZBL": 8947.0, "Kr–C": 8329.3, "Molière": 9369.2}, {"distance_Å": 0.4, "r²SCAN": 6055.8, "LDA": 6033.9, "PBE0": 6051.5, "ωB97M-V": 6055.7, "Hartree–Fock": 6070.9, "ZBL": 6178.4, "Kr–C": 5717.6, "Molière": 6724.6}, {"distance_Å": 0.45, "r²SCAN": 4371.4, "LDA": 4352.9, "PBE0": 4368.4, "ωB97M-V": 4371.8, "Hartree–Fock": 4386.4, "ZBL": 4386.7, "Kr–C": 4029.4, "Molière": 4930.8}, {"distance_Å": 0.5, "r²SCAN": 3253.3, "LDA": 3238.6, "PBE0": 3251.5, "ωB97M-V": 3254.5, "Hartree–Fock": 3266.9, "ZBL": 3185.5, "Kr–C": 2902.2, "Molière": 3672.8}, {"distance_Å": 0.6, "r²SCAN": 1856.8, "LDA": 1843.9, "PBE0": 1854.9, "ωB97M-V": 1857.3, "Hartree–Fock": 1870.5, "ZBL": 1770.3, "Kr–C": 1586.2, "Molière": 2106.9}, {"distance_Å": 0.7, "r²SCAN": 1064.2, "LDA": 1054.2, "PBE0": 1063.0, "ωB97M-V": 1065.1, "Hartree–Fock": 1075.0, "ZBL": 1037.0, "Kr–C": 914.2, "Molière": 1246.6}, {"distance_Å": 0.8, "r²SCAN": 636.1, "LDA": 628.7, "PBE0": 635.5, "ωB97M-V": 637.0, "Hartree–Fock": 645.4, "ZBL": 631.7, "Kr–C": 547.6, "Molière": 753.6}, {"distance_Å": 0.9, "r²SCAN": 399.5, "LDA": 393.8, "PBE0": 399.3, "ωB97M-V": 400.5, "Hartree–Fock": 407.7, "ZBL": 396.9, "Kr–C": 337.4, "Molière": 463.0}, {"distance_Å": 1.0, "r²SCAN": 257.4, "LDA": 252.6, "PBE0": 257.3, "ωB97M-V": 258.1, "Hartree–Fock": 264.3, "MP2": 257.4, "CCSD(T)": 258.9, "ZBL": 255.9, "Kr–C": 212.2, "Molière": 288.0}, {"distance_Å": 1.1, "r²SCAN": 167.6, "LDA": 163.2, "PBE0": 167.5, "ωB97M-V": 168.1, "Hartree–Fock": 173.6, "MP2": 167.4, "CCSD(T)": 168.8, "ZBL": 168.7, "Kr–C": 135.6, "Molière": 181.0}, {"distance_Å": 1.2, "r²SCAN": 108.1, "LDA": 104.4, "PBE0": 108.3, "ωB97M-V": 108.7, "Hartree–Fock": 114.4, "MP2": 107.7, "CCSD(T)": 109.0, "ZBL": 113.5, "Kr–C": 87.68, "Molière": 114.7}, {"distance_Å": 1.3, "r²SCAN": 69.14, "LDA": 65.92, "PBE0": 69.25, "ωB97M-V": 69.52, "Hartree–Fock": 74.63, "MP2": 68.11, "CCSD(T)": 69.76, "ZBL": 77.75, "Kr–C": 57.23, "Molière": 73.17}, {"distance_Å": 1.4, "r²SCAN": 43.65, "LDA": 40.62, "PBE0": 43.79, "ωB97M-V": 44.06, "Hartree–Fock": 48.89, "MP2": 42.08, "CCSD(T)": 43.89, "ZBL": 54.15, "Kr–C": 37.63, "Molière": 46.96}, {"distance_Å": 1.5, "r²SCAN": 26.83, "LDA": 23.76, "PBE0": 27.0, "ωB97M-V": 27.21, "Hartree–Fock": 32.04, "MP2": 24.8, "CCSD(T)": 26.64, "ZBL": 38.3, "Kr–C": 24.9, "Molière": 30.3}, {"distance_Å": 1.6, "r²SCAN": 15.68, "LDA": 12.85, "PBE0": 15.89, "ωB97M-V": 16.04, "Hartree–Fock": 20.94, "MP2": 13.65, "CCSD(T)": 15.45, "ZBL": 27.46, "Kr–C": 16.56, "Molière": 19.63}, {"distance_Å": 1.8, "r²SCAN": 3.938, "LDA": 1.421, "PBE0": 4.224, "ωB97M-V": 4.276, "Hartree–Fock": 8.584, "MP2": 1.896, "CCSD(T)": 3.675, "ZBL": 14.63, "Kr–C": 7.415, "Molière": 8.338}, {"distance_Å": 2.0, "r²SCAN": -0.586, "LDA": -2.905, "PBE0": -0.241, "ωB97M-V": -0.214, "Hartree–Fock": 3.396, "MP2": -2.692, "CCSD(T)": -0.878, "ZBL": 8.102, "Kr–C": 3.364, "Molière": 3.586}, {"distance_Å": 2.2, "r²SCAN": -1.932, "LDA": -4.12, "PBE0": -1.561, "ωB97M-V": -1.5, "Hartree–Fock": 1.071, "MP2": -4.164, "CCSD(T)": -2.267, "ZBL": 4.625, "Kr–C": 1.542, "Molière": 1.557}], "closest_approach": {"about": "The turning point of a head-on collision with that energy in the centre-of-mass frame, by interpolating each method's energies.", "values": [{"energy_eV": 1, "distance_Å": {"r²SCAN": 1.902, "LDA": 1.813, "PBE0": 1.917, "ωB97M-V": 1.918, "MP2": 1.827, "CCSD(T)": 1.89, "ZBL": 2.786, "Kr–C": 2.312, "Molière": 2.307}, "formulas'_errors_in_%_of_r²SCAN's_distance": {"ZBL": 46.5, "Kr–C": 21.6, "Molière": 21.3}, "of_the_methods_but_Hartree–Fock": {"spread_in_%_of_r²SCAN's_distance": 5.5, "against_ZBL": "all stop the atoms closer together"}}, {"energy_eV": 3, "distance_Å": {"r²SCAN": 1.828, "LDA": 1.757, "PBE0": 1.838, "ωB97M-V": 1.839, "Hartree–Fock": 2.024, "MP2": 1.77, "CCSD(T)": 1.82, "ZBL": 2.36, "Kr–C": 2.029, "Molière": 2.043}, "formulas'_errors_in_%_of_r²SCAN's_distance": {"ZBL": 29.1, "Kr–C": 11.0, "Molière": 11.7}, "of_the_methods_but_Hartree–Fock": {"spread_in_%_of_r²SCAN's_distance": 4.5, "against_ZBL": "all stop the atoms closer together"}}, {"energy_eV": 10, "distance_Å": {"r²SCAN": 1.674, "LDA": 1.635, "PBE0": 1.678, "ωB97M-V": 1.68, "Hartree–Fock": 1.766, "MP2": 1.645, "CCSD(T)": 1.671, "ZBL": 1.927, "Kr–C": 1.725, "Molière": 1.757}, "formulas'_errors_in_%_of_r²SCAN's_distance": {"ZBL": 15.1, "Kr–C": 3.0, "Molière": 5.0}, "of_the_methods_but_Hartree–Fock": {"spread_in_%_of_r²SCAN's_distance": 2.6, "against_ZBL": "all stop the atoms closer together"}}, {"energy_eV": 30, "distance_Å": {"r²SCAN": 1.478, "LDA": 1.458, "PBE0": 1.479, "ωB97M-V": 1.48, "Hartree–Fock": 1.516, "MP2": 1.465, "CCSD(T)": 1.477, "ZBL": 1.573, "Kr–C": 1.455, "Molière": 1.502}, "formulas'_errors_in_%_of_r²SCAN's_distance": {"ZBL": 6.4, "Kr–C": -1.6, "Molière": 1.7}, "of_the_methods_but_Hartree–Fock": {"spread_in_%_of_r²SCAN's_distance": 1.5, "against_ZBL": "all stop the atoms closer together"}}, {"energy_eV": 100, "distance_Å": {"r²SCAN": 1.218, "LDA": 1.21, "PBE0": 1.218, "ωB97M-V": 1.219, "Hartree–Fock": 1.232, "MP2": 1.216, "CCSD(T)": 1.22, "ZBL": 1.233, "Kr–C": 1.17, "Molière": 1.23}, "formulas'_errors_in_%_of_r²SCAN's_distance": {"ZBL": 1.3, "Kr–C": -3.9, "Molière": 1.0}, "of_the_methods_but_Hartree–Fock": {"spread_in_%_of_r²SCAN's_distance": 0.8, "against_ZBL": "all stop the atoms closer together"}}, {"energy_eV": 300, "distance_Å": {"r²SCAN": 0.965, "LDA": 0.961, "PBE0": 0.965, "ωB97M-V": 0.965, "Hartree–Fock": 0.97, "ZBL": 0.963, "Kr–C": 0.925, "Molière": 0.991}, "formulas'_errors_in_%_of_r²SCAN's_distance": {"ZBL": -0.2, "Kr–C": -4.1, "Molière": 2.8}, "of_the_methods_but_Hartree–Fock": {"spread_in_%_of_r²SCAN's_distance": 0.5, "against_ZBL": "they disagree on the sign"}}, {"energy_eV": 1000, "distance_Å": {"r²SCAN": 0.712, "LDA": 0.71, "PBE0": 0.711, "ωB97M-V": 0.712, "Hartree–Fock": 0.714, "ZBL": 0.707, "Kr–C": 0.683, "Molière": 0.743}, "formulas'_errors_in_%_of_r²SCAN's_distance": {"ZBL": -0.6, "Kr–C": -4.0, "Molière": 4.4}, "of_the_methods_but_Hartree–Fock": {"spread_in_%_of_r²SCAN's_distance": 0.3, "against_ZBL": "all stop the atoms farther apart"}}, {"energy_eV": 3000, "distance_Å": {"r²SCAN": 0.514, "LDA": 0.513, "PBE0": 0.514, "ωB97M-V": 0.514, "Hartree–Fock": 0.515, "ZBL": 0.51, "Kr–C": 0.4948, "Molière": 0.536}, "formulas'_errors_in_%_of_r²SCAN's_distance": {"ZBL": -0.8, "Kr–C": -3.7, "Molière": 4.2}, "of_the_methods_but_Hartree–Fock": {"spread_in_%_of_r²SCAN's_distance": 0.2, "against_ZBL": "all stop the atoms farther apart"}}]}, "momentum_transfer_cross_section": {"about": "The classical scattering integral of 1 − cos θ over the impact area, at that energy in the centre-of-mass frame, by our own quadrature. A calculated curve counts only where it's positive, so the pair's attraction is left out. The nuclear stopping is the energy that the moving atom loses to one at rest, integrated over the impact area, and so is that area times half its loss in a head-on collision. It's for the elements' mean masses, and leaves out electronic stopping.", "values": [{"energy_eV": 100, "area_Å²": {"r²SCAN": 5.31, "LDA": 5.24, "PBE0": 5.31, "ωB97M-V": 5.32, "MP2": 5.29, "CCSD(T)": 5.33, "ZBL": 5.52, "Kr–C": 4.9, "Molière": 5.36}, "formulas'_errors_in_%_of_r²SCAN's_area": {"ZBL": 3.9, "Kr–C": -7.7, "Molière": 0.8}, "nuclear_stopping": {"Rh on Sb": {"energy_in_the_laboratory_eV": 185, "eV_Å²": {"r²SCAN": 487.0, "ZBL": 505.0}}, "Sb on Rh": {"energy_in_the_laboratory_eV": 218, "eV_Å²": {"r²SCAN": 576.0, "ZBL": 598.0}}}}, {"energy_eV": 300, "area_Å²": {"r²SCAN": 3.47, "LDA": 3.44, "PBE0": 3.47, "ωB97M-V": 3.47, "ZBL": 3.44, "Kr–C": 3.15, "Molière": 3.57}, "formulas'_errors_in_%_of_r²SCAN's_area": {"ZBL": -1.0, "Kr–C": -9.1, "Molière": 2.9}, "nuclear_stopping": {"Rh on Sb": {"energy_in_the_laboratory_eV": 554, "eV_Å²": {"r²SCAN": 953.0, "ZBL": 944.0}}, "Sb on Rh": {"energy_in_the_laboratory_eV": 655, "eV_Å²": {"r²SCAN": 1130.0, "ZBL": 1120.0}}}}, {"energy_eV": 1000, "area_Å²": {"r²SCAN": 1.94, "LDA": 1.93, "PBE0": 1.94, "ωB97M-V": 1.94, "ZBL": 1.91, "Kr–C": 1.78, "Molière": 2.1}, "formulas'_errors_in_%_of_r²SCAN's_area": {"ZBL": -1.2, "Kr–C": -7.9, "Molière": 8.1}, "nuclear_stopping": {"Rh on Sb": {"energy_in_the_laboratory_eV": 1845, "eV_Å²": {"r²SCAN": 1770.0, "ZBL": 1750.0}}, "Sb on Rh": {"energy_in_the_laboratory_eV": 2183, "eV_Å²": {"r²SCAN": 2100.0, "ZBL": 2070.0}}}}, {"energy_eV": 3000, "area_Å²": {"r²SCAN": 1.06, "LDA": 1.06, "PBE0": 1.06, "ωB97M-V": 1.06, "ZBL": 1.03, "Kr–C": 0.972, "Molière": 1.15}, "formulas'_errors_in_%_of_r²SCAN's_area": {"ZBL": -2.5, "Kr–C": -8.4, "Molière": 8.6}, "nuclear_stopping": {"Rh on Sb": {"energy_in_the_laboratory_eV": 5535, "eV_Å²": {"r²SCAN": 2920.0, "ZBL": 2840.0}}, "Sb on Rh": {"energy_in_the_laboratory_eV": 6550, "eV_Å²": {"r²SCAN": 3450.0, "ZBL": 3360.0}}}}]}, "electronic_states": {"about": "In r²SCAN. The screening is the energy as a share of the bare nuclei's repulsion. The spin is the excess of electrons with one spin over those with the other, or 2S. Where S² is well over S(S + 1), the determinant mixes several spin states, and its spin needn't be the true ground state's. Other methods' spins are given where their lowest configuration's differs. A dipole is positive if the second atom's end is. The next configuration's energy is over the lowest's, and is given only where one that was run lies within 1 eV. It has to differ in its numbers of σ, π, δ or φ electrons, or of doubly filled orbitals.", "values": [{"distance_Å": 0.35, "screening": 0.0931, "electrons": "36 σ, 38 π, 18 δ, 4 φ", "spin": 4, "S²": 6.02, "highest_filled_level_eV": -3.63, "dipole_D": -2.03, "next_configuration_eV": 0.8, "starts_tried": 18}, {"distance_Å": 0.4, "screening": 0.0733, "electrons": "36 σ, 38 π, 18 δ, 4 φ", "spin": 4, "S²": 6.02, "highest_filled_level_eV": -4.83, "dipole_D": -2.67, "starts_tried": 19}, {"distance_Å": 0.45, "screening": 0.0595, "electrons": "36 σ, 37 π, 19 δ, 4 φ", "S²": 2.01, "highest_filled_level_eV": -4.15, "dipole_D": -2.72, "spin_in_other_methods": {"LDA": 0, "Hartree–Fock": 4}, "next_configuration_eV": 0.63, "starts_tried": 25}, {"distance_Å": 0.5, "screening": 0.0492, "electrons": "36 σ, 38 π, 20 δ, 2 φ", "S²": 3.01, "highest_filled_level_eV": -4.52, "dipole_D": -3.33, "spin_in_other_methods": {"PBE0": 6, "ωB97M-V": 6, "Hartree–Fock": 6}, "next_configuration_eV": 0.14, "starts_tried": 33}, {"distance_Å": 0.6, "screening": 0.0337, "electrons": "38 σ, 40 π, 18 δ", "spin": 0, "S²": 1.02, "highest_filled_level_eV": -4.94, "dipole_D": 2.28, "next_configuration_eV": 0.58, "starts_tried": 22}, {"distance_Å": 0.7, "screening": 0.0225, "electrons": "38 σ, 42 π, 16 δ", "S²": 2.01, "highest_filled_level_eV": -3.1, "dipole_D": 1.47, "next_configuration_eV": 0.9, "starts_tried": 21}, {"distance_Å": 0.8, "screening": 0.0154, "electrons": "38 σ, 42 π, 16 δ", "S²": 2.01, "highest_filled_level_eV": -5.05, "dipole_D": 2.06, "starts_tried": 13}, {"distance_Å": 0.9, "screening": 0.0109, "electrons": "37 σ, 43 π, 16 δ", "S²": 2.01, "highest_filled_level_eV": -4.66, "dipole_D": 1.01, "next_configuration_eV": 0.49, "starts_tried": 11}, {"distance_Å": 1.0, "screening": 0.00779, "electrons": "37 σ, 43 π, 16 δ", "S²": 2.01, "highest_filled_level_eV": -5.05, "dipole_D": 0.82, "next_configuration_eV": 0.44, "starts_tried": 11}, {"distance_Å": 1.1, "screening": 0.00558, "electrons": "38 σ, 42 π, 16 δ", "S²": 2.01, "highest_filled_level_eV": -4.79, "dipole_D": 1.65, "next_configuration_eV": 0.05, "starts_tried": 16}, {"distance_Å": 1.2, "screening": 0.00393, "electrons": "38 σ, 42 π, 16 δ", "S²": 2.05, "highest_filled_level_eV": -4.9, "dipole_D": 0.48, "next_configuration_eV": 0.99, "starts_tried": 29}, {"distance_Å": 1.3, "screening": 0.00272, "electrons": "38 σ, 42 π, 16 δ", "S²": 2.07, "highest_filled_level_eV": -4.36, "dipole_D": 0.17, "next_configuration_eV": 0.36, "starts_tried": 31}, {"distance_Å": 1.4, "screening": 0.00185, "electrons": "39 σ, 41 π, 16 δ", "S²": 2.01, "highest_filled_level_eV": -4.18, "dipole_D": 1.03, "spin_in_other_methods": {"MP2": 0}, "next_configuration_eV": 0.32, "starts_tried": 32}, {"distance_Å": 1.5, "screening": 0.00122, "electrons": "40 σ, 40 π, 16 δ", "spin": 0, "S²": 0.0, "highest_filled_level_eV": -4.27, "dipole_D": 0.8, "next_configuration_eV": 0.1, "starts_tried": 30}, {"distance_Å": 1.6, "screening": 0.000759, "electrons": "40 σ, 40 π, 16 δ", "spin": 0, "S²": 0.0, "highest_filled_level_eV": -4.45, "dipole_D": 0.49, "next_configuration_eV": 0.38, "starts_tried": 29}, {"distance_Å": 1.8, "screening": 0.000214, "electrons": "40 σ, 40 π, 16 δ", "spin": 0, "S²": 0.0, "highest_filled_level_eV": -4.57, "dipole_D": 0.2, "spin_in_other_methods": {"Hartree–Fock": 4}, "next_configuration_eV": 0.48, "starts_tried": 29}, {"screening": -3.55e-05, "electrons": "40 σ, 40 π, 16 δ", "spin": 0, "S²": 0.0, "highest_filled_level_eV": -4.57, "dipole_D": 0.04, "spin_in_other_methods": {"Hartree–Fock": "4, though it failed on another state, which may be lower"}, "next_configuration_eV": 0.3, "starts_tried": 37}, {"distance_Å": 2.2, "screening": -0.000129, "electrons": "40 σ, 40 π, 16 δ", "spin": 0, "S²": 0.03, "highest_filled_level_eV": -4.57, "dipole_D": -0.16, "spin_in_other_methods": {"Hartree–Fock": 4}, "next_configuration_eV": 0.02, "starts_tried": 36}]}, "convergence_with_the_basis": [{"distance_Å": 0.5, "r²SCAN_eV": {"double_zeta": 3284.8, "triple_zeta": 3253.3, "quadruple_zeta": 3234.8}, "triple_over_quadruple_in_%": 0.6}, {"distance_Å": 1.0, "r²SCAN_eV": {"double_zeta": 261.9, "triple_zeta": 257.4, "quadruple_zeta": 256.2}, "triple_over_quadruple_in_%": 0.5}, {"distance_Å": 1.5, "r²SCAN_eV": {"double_zeta": 27.35, "triple_zeta": 26.83, "quadruple_zeta": 26.73}, "triple_over_quadruple_in_%": 0.4}, {"distance_Å": 1.8, "r²SCAN_eV": {"double_zeta": 4.175, "triple_zeta": 3.938, "quadruple_zeta": 3.892}, "triple_over_quadruple_in_%": 1.2}], "against_VASP": {"about": "How close VASP's PAW files can come. These are other runs than those above: r²SCAN without spin and with Fermi smearing of 0.3 eV, for the pair and its atoms, so that both codes treat spin and occupations alike. The values are free energies. VASP had its PBE-made files, a cubic box of 11 Å and the stated cutoff. Its error is against PySCF with all electrons, and includes those of its frozen cores, its overlapping spheres, its cutoff and its box, and that of PySCF's basis. The box's reached 3.5% in tests with Cs, at 3 eV. VASP's error is given as a percentage only where the all-electron repulsion is over 3 eV. A null is a run that didn't converge or finish, as VASP's may not where its spheres overlap far.", "values": [{"distance_Å": 1.0, "all_electrons_eV": 256.1, "VASP_eV": {"Rh and Sb at 400 eV": 49.25, "Rh_pv and Sb at 400 eV": 84.17, "Rh_sv_GW and Sb_sv_GW at 900 eV": 276.9}, "error_in_%": {"Rh and Sb at 400 eV": -80.8, "Rh_pv and Sb at 400 eV": -67.1, "Rh_sv_GW and Sb_sv_GW at 900 eV": 8.1}}, {"distance_Å": 1.1, "all_electrons_eV": 166.3, "VASP_eV": {"Rh and Sb at 400 eV": 38.01, "Rh_pv and Sb at 400 eV": 63.09, "Rh_sv_GW and Sb_sv_GW at 900 eV": 170.6}, "error_in_%": {"Rh and Sb at 400 eV": -77.1, "Rh_pv and Sb at 400 eV": -62.1, "Rh_sv_GW and Sb_sv_GW at 900 eV": 2.6}}, {"distance_Å": 1.2, "all_electrons_eV": 107.1, "VASP_eV": {"Rh and Sb at 400 eV": 30.49, "Rh_pv and Sb at 400 eV": 48.69, "Rh_sv_GW and Sb_sv_GW at 900 eV": 107.8}, "error_in_%": {"Rh and Sb at 400 eV": -71.5, "Rh_pv and Sb at 400 eV": -54.5, "Rh_sv_GW and Sb_sv_GW at 900 eV": 0.7}}, {"distance_Å": 1.3, "all_electrons_eV": 67.94, "VASP_eV": {"Rh and Sb at 400 eV": 24.65, "Rh_pv and Sb at 400 eV": 37.48, "Rh_sv_GW and Sb_sv_GW at 900 eV": 68.59}, "error_in_%": {"Rh and Sb at 400 eV": -63.7, "Rh_pv and Sb at 400 eV": -44.8, "Rh_sv_GW and Sb_sv_GW at 900 eV": 1.0}}, {"distance_Å": 1.4, "all_electrons_eV": 42.28, "VASP_eV": {"Rh and Sb at 400 eV": 19.41, "Rh_pv and Sb at 400 eV": 27.92, "Rh_sv_GW and Sb_sv_GW at 900 eV": 42.81}, "error_in_%": {"Rh and Sb at 400 eV": -54.1, "Rh_pv and Sb at 400 eV": -34.0, "Rh_sv_GW and Sb_sv_GW at 900 eV": 1.2}}, {"distance_Å": 1.5, "all_electrons_eV": 25.43, "VASP_eV": {"Rh and Sb at 400 eV": 14.23, "Rh_pv and Sb at 400 eV": 19.41, "Rh_sv_GW and Sb_sv_GW at 900 eV": 25.64}, "error_in_%": {"Rh and Sb at 400 eV": -44.0, "Rh_pv and Sb at 400 eV": -23.6, "Rh_sv_GW and Sb_sv_GW at 900 eV": 0.8}}, {"distance_Å": 1.6, "all_electrons_eV": 14.41, "VASP_eV": {"Rh and Sb at 400 eV": 9.229, "Rh_pv and Sb at 400 eV": 12.14, "Rh_sv_GW and Sb_sv_GW at 900 eV": 14.43}, "error_in_%": {"Rh and Sb at 400 eV": -35.9, "Rh_pv and Sb at 400 eV": -15.8, "Rh_sv_GW and Sb_sv_GW at 900 eV": 0.2}}, {"distance_Å": 1.8, "all_electrons_eV": 2.67, "VASP_eV": {"Rh and Sb at 400 eV": 1.612, "Rh_pv and Sb at 400 eV": 2.356, "Rh_sv_GW and Sb_sv_GW at 900 eV": 2.626}}, {"distance_Å": 2.0, "all_electrons_eV": -1.976, "VASP_eV": {"Rh and Sb at 400 eV": -2.242, "Rh_pv and Sb at 400 eV": -2.088, "Rh_sv_GW and Sb_sv_GW at 900 eV": -2.005}}, {"distance_Å": 2.2, "all_electrons_eV": -3.498, "VASP_eV": {"Rh and Sb at 400 eV": -3.599, "Rh_pv and Sb at 400 eV": -3.553, "Rh_sv_GW and Sb_sv_GW at 900 eV": -3.513}}, {"distance_Å": 2.4, "all_electrons_eV": -3.676, "VASP_eV": {"Rh and Sb at 400 eV": -3.727, "Rh_pv and Sb at 400 eV": -3.699, "Rh_sv_GW and Sb_sv_GW at 900 eV": -3.68}}]}, "notes_on_the_results": {"doubts": ["At 1.6, 1.8, 2, 2.2 Å MP2 is over 1.5 eV and over 10% from CCSD(T), so its second order isn't enough there."]}, "run_times": ["a free atom's levels in PySCF, in r²SCAN and then Hartree–Fock, to choose its frozen core, 2 runs (1 atoms): 17 to 23 s each on 16 vCPUs (AMD EPYC).", "all-electron runs of a free atom in PySCF: a search of its configurations in r²SCAN, and then LDA, PBE0, ωB97M-V, Hartree–Fock, MP2 and CCSD(T), 2 runs (1 atoms): 137 to 264 s each on 16 vCPUs (AMD EPYC).", "all-electron runs of the pair at each distance in PySCF: a search of its configurations in r²SCAN, and then LDA, PBE0, ωB97M-V, Hartree–Fock, MP2 and CCSD(T) (2 atoms): 9,945 s on 32 vCPUs (Intel Xeon).", "a search of the pair's configurations, in all-electron Hartree–Fock in PySCF (2 atoms): 3,857 s on 16 vCPUs (AMD EPYC).", "all-electron runs of a free atom in PySCF, from each high-spin filling of its s and d orbitals: r²SCAN, LDA, PBE0, ωB97M-V, Hartree–Fock, MP2 and CCSD(T) (1 atoms): 146 s on 16 vCPUs (AMD EPYC).", "all-electron r²SCAN single points without spin in PySCF, of the pair and its atoms (2 atoms): 261 s on 16 vCPUs (AMD EPYC)."]}